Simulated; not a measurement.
{"formula": "Fe4Ta2O9", "space_group": "Cc", "property": "orbital make-up of the electronic states", "method": {"name": "r²SCAN+U (U = 2.5 eV on Fe), with Löwdin's projections of the states", "program": "our DFT code", "known_error": "In our tests on eleven compounds of Cr to Ni, VASP's U, which acts on other orbitals than our DFT code's, gave the d states 1 to 9 points more of the valence edge, in one made the lowest empty state another band's, and moved the d states' centre up by up to 0.4 eV and the anion's p down by up to 0.6 in the five where those were compared, while another choice of orbitals often changes a share by 10 to 60% of itself."}, "notes": ["Our DFT code projects the states on free atoms' orbitals, made orthogonal by Löwdin's method, and our own script averages over energy, so counts and shares are approximate.", "A shell's centre is the mean energy of the middle 80% of its filled states, over all its element's atoms, and its marks are the means around their 10% and 90% points. Its count includes its share of the bonds, so a formally empty shell has one too.", "What a shell has below the lowest energy that is counted, as in the 2s bands of N, O and F, is left out, so its count can be short.", "Energies are from the valence-band top, and states are counted down to −12 eV. A shell may have gaps between its marks, so its centre is a mean and needn't be a level. Weight in a distant band can pull a mark far out, and the centre too.", "The U lowers the filled states of the shell that it acts on and raises the empty ones, so these figures depend on its size.", "The shares of the highest filled and the lowest empty state are means over any states that are degenerate with them. Those within 0.3 eV can differ, since a flatter band nearby can outweigh that state.", "The rest of the states lies in shells that aren't named, such as most elements' outer s, or in no orbital, as between the atoms. Most metals' empty p shells aren't projected on, so their neighbours' counts and shares take in part of that weight.", "These states are calculated without spin–orbit coupling, which would split Ta 5d.", "The remaining notes are on the crystal's structure and ground state.", "In our tests on oxides, the gap in r²SCAN with a U missed measured ones by 0.5 eV on average, and was about as often too wide as too narrow.", "r²SCAN+U can choose the wrong magnetic order, or give one to a crystal that really has none.", "With a U, an order of the d orbitals can distort a crystal far more than it really does."], "caution": "The crystal's structure or ground state is in some doubt; see the notes after the results.", "structure": {"cell": {"a": 9.067, "b": 5.239, "c": 14.268, "beta": 90.21}, "sites": [["Fe", "4a", 0, 0.0046, 0], ["Fe", "4a", 0.0036, 0.0115, 0.294], ["Fe", "4a", 0.3333, 0.0056, 0.116], ["Fe", "4a", 0.3354, 0.0157, 0.3223], ["Ta", "4a", 0.1636, 0.4914, 0.9515], ["Ta", "4a", 0.1693, 0.482, 0.6651], ["O", "4a", 0.0029, 0.3289, 0.7235], ["O", "4a", 0.0066, 0.3293, 0.3891], ["O", "4a", 0.02, 0.3683, 0.0603], ["O", "4a", 0.1559, 0.1676, 0.8943], ["O", "4a", 0.1615, 0.2082, 0.5555], ["O", "4a", 0.1873, 0.1879, 0.2224], ["O", "4a", 0.3029, 0.3684, 0.059], ["O", "4a", 0.3255, 0.3039, 0.7228], ["O", "4a", 0.3368, 0.3679, 0.3972]], "relaxed_in": "r²SCAN+U (U = 2.5 eV on Fe)", "starting_structure": "a calculated one from the Materials Project"}, "values": {"filled_shells": {"Fe 3d": {"electrons_per_atom": 6.2, "centre_eV": -3.57, "lower_mark_eV": -6.3, "upper_mark_eV": -0.5}, "Ta 5d": {"electrons_per_atom": 2.4, "centre_eV": -5.63, "lower_mark_eV": -7.1, "upper_mark_eV": -2.8}, "O 2p": {"electrons_per_atom": 5.1, "centre_eV": -4.44, "lower_mark_eV": -6.7, "upper_mark_eV": -2.1}}, "shares_within_0.3_eV_of_the_valence_band_top_percent": {"Fe 3d": 87, "O 2p": 10, "Ta 5d": 1, "the rest": 1}, "shares_within_0.3_eV_of_the_conduction_band_bottom_percent": {"Ta 5d": 47, "Fe 3d": 36, "O 2p": 10, "the rest": 7}, "shares_of_the_highest_filled_state_percent": {"Fe 3d": 86, "O 2p": 12, "Ta 5d": 1, "the rest": 1}, "shares_of_the_lowest_empty_state_percent": {"Ta 5d": 52, "Fe 3d": 14, "O 2p": 12, "the rest": 22}}, "ground_state": {"method": "r²SCAN+U", "program": "our DFT code", "energy_above_hull_meV_per_atom": 3, "magnetic_order": "ferrimagnetic"}, "notes_on_the_results": {"notes": ["The remaining notes are on the crystal's structure and ground state.", "The crystal's relaxation began in space group P-3c1 with 30 atoms in the primitive cell, and didn't keep that symmetry.", "The lowest calculated mixture of competing phases rests on the fitted energy of Fe, with which that metal's compounds are usually off by 0.1 eV for each of its atoms, and seldom by over 0.3. Alloys and other metal-rich compounds of Fe are left out in r²SCAN+U, and one of them might lower the mixture.", "Its opposed Fe moments are equal, as in an antiferromagnet, and it counts as ferrimagnetic only because no symmetry relates their sites.", "The electrons with a U may settle in several states, and this is the lowest that a search found in this cell."]}, "run_times": {"this_property": ["Our DFT code, r²SCAN+U single point with density of states (30 atoms, 108 k-points, 576-point k-mesh for the density of states, spin-polarised): 10 min on 16 vCPUs (Intel Xeon)."]}}